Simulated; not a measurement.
{"film": "Co", "face": "Co(0001)", "precursor": "Co(iPr-amd)2", "co_reactants": ["CH3OH"], "abbreviations": {"HiPr-amd": "N,N'-diisopropylacetamidine, C8H18N2", "iPr-amd": "N,N'-diisopropylacetamidinate, C8H17N2"}, "about": "A calculated cycle of thermal atomic layer deposition (ALD), in growth on one face of the film itself, so it says nothing of nucleation on another material. Its values are calculated, and use a measurement only where they say so. The precursor and the process may never have been tried, and volatility wasn't calculated. * marks an adsorbed species, (g) a gas and (s) a solid. Formulas show which atoms are joined, and no multiple bonds.", "caveat": "In rev-vdW-DF2's tests of this slab with Cl, CO and an adatom, a finer k-mesh than the energies' moved an energy of adsorption by up to 0.02 eV (1.2%), a wider cell (where the site was the same) by 0.01 eV (0.7%), and more held layers by 0.02 eV (0.9%), where the percentages are of those energies' mean size. r²SCAN+rVV10 makes the clean slab a stronger magnet than rev-vdW-DF2 does (1.80 μB an atom against 1.67), and can stand apart on it: counted from CH₄ and H₂, it puts a C atom 0.67 eV higher, against at most 0.13 on the pure metals without spin.", "series": ["Thermal ALD on Co(0001) with CH3OH, in which the metal's precursor changes", "Thermal ALD on Co(0001) from Co(iPr-amd)2, in which the co-reactant changes", "Thermal ALD from Co(iPr-amd)2 and CH3OH, in which the film or its face changes"], "conditions": "Co(iPr-amd)2 at 10 Pa for 2 s, then CH3OH at 100 Pa for 10 s, each followed by 5 s in vacuum.", "method": {"slab": "The slab was cut from the crystal at rev-vdW-DF2's lattice (a = 2.478, c = 4.003 Å), and is 6.0 Å thick, with its lowest 50% of atoms held. It's a magnet in rev-vdW-DF2, with up to 1.7 μB on an atom, and the learned potentials that proposed its structures take no spin.", "dft": "Plane-wave PAW DFT in our DFT code. Each adsorbed fragment and each step was calculated alone on a slab about 11 to 14 Å wide. Learned potentials proposed poses and paths, and rev-vdW-DF2 gave the structures and the adsorbates' harmonic vibrations. r²SCAN+rVV10, optB88-vdW and RPBE are single points on those. optB88-vdW is close kin to rev-vdW-DF2, so their agreement shows little. RPBE has no dispersion, and can leave a molecule unbound on those structures, which acts as a false barrier to its landing, so its kinetics means little for bulky precursors.", "network": "The steps were listed by rule: the loss of each ligand, the scissions of small fragments, chosen transfers of H and of ligands, and the ways to volatile products. A step outside that list may be faster. A metal complex or silane that any of our cycles doses is taken only in the pose in which it lands, even where a step makes it on the face. Some have a form that is lower by 0.2 to about 2 eV, so such a step can be far too slow. A larger ligand breaks down only by the one or two routes that a rough search with the learned potential PET-MAD found easiest, and takes H in one order. That choice matters: for one Ru precursor, adding other cycles' carbon fragments cut the growth 7 to 600 times, and the precursor's own deposition thousands of times.", "rates": "Harmonic transition-state theory, on the adsorbates' own modes less a saddle's lowest, with those under 50 cm⁻¹ raised to that, and ideal gases with their full entropy. There's no tunnelling, and equivalent paths count once. Diffusion and a molecule's landing in its adsorbed state are assumed to have no barrier. An atom joins or leaves a solid, with no barrier, as a bare adatom. On a flat face a lone one usually lies well above the solid, so the last ligand may leave more easily at a real step or island. A metal atom can also do so with one of the face's O, as at a kink, and in a further run with one halogen. Either can give etching, which may or may not be real. Where DFT's layers of a compound film's own elements, or of Al or Zn, gather into islands, atoms also pass straight between those and the solids, which can speed etching as well as growth, though a step's values are a lone adatom's. Other atoms first have to leave theirs.", "simulation": "Our own mean-field rate equations, with 15 sites a nm² and nothing fitted to measurements, ran from the clean face for up to 100 cycles. Residues can go on building up for thousands, so even a growth that isn't marked as still changing may later fall, or stop. By-products never return, one with a metal, Si or B but no C or H leaves no faster than its vapour pressure in that functional allows (where it isn't also a reactant, and the calculated solids and 100 Pa of O2 can make it up; RPBE's is often many powers of ten above the others', and can give false etching), and the face keeps its structure. In a cycle, residues stay on top and block the face, and a solid that their chemical potentials favour is only noted. The precursor was also run by itself, on the steps that all its cycles on this face share, and once more with its metal's carbides, nitrides, oxides and phosphides free to grow and one atomic layer of the film within reach. Any carbon of its own can also become graphite, with no barrier, in a third such run, and in no other. In those three its own O, and its N except on a nitride, are crowded as its other fragments are. No other solid has a surface of its own, so the model can miss the growth of an oxide that ends a real window. The cycles ended sooner only where they repeated exactly, or were very slow to integrate. Any others are marked as still changing if their deposit varied by over 5% plus 0.005 atoms a nm² in the last 30, unless they swing. A swing's mean can depend on the time steps. Bare foreign adatoms that are under 1e-20 a site name no solid, unless the face also holds islands of them, or bare carbon chains.", "crowding": "A fragment's binding weakens as in DFT's layers of it, or of one with the same two or more atoms other than H, and steeply beyond the densest, which a small cell can make too sharp for a large ligand. Any other, and NH3, is raised by the layer's spreading pressure times its van der Waals footprint, and if it's volatile by at most its binding. Any attraction in DFT's layers is left out, unless single atoms gather into islands. A gas with a calculated vapour pressure counts as volatile above 1e-4 Pa, a sharp switch that can itself start or stop the growth. Only this cycle's own layers lend their curves, so another cycle on this face may crowd the same fragment differently. A molecule that may lie on top of the layer takes almost no room, so one that evaporates slowly can pile up past a layer. A metal complex's saddle is raised as its reactants are, and any other by the mean of its two sides. There are no hydrogen bonds between unlike species, so NH3 and H2O are hindered too much. In 5678 of our rev-vdW-DF2 calculations of a fragment or a saddle in a layer of another, made after this rule was chosen, the mean rise was 0.52 eV, and 0.80 eV by this rule, whose mean error was 0.50 eV (77% of the rises' mean size). 40% of those layers were of O, CO, Cl or F, and 75% on pure metals. A full layer can jam, since a step's products need their whole size in it, which can give a false lack of growth. Growth can be very sensitive to those sizes: making one residue 7% smaller cut one cycle's a hundredfold, and giving fragments that differ only in H their own sizes, in place of one, moved some onsets by over 200 K, in several functionals alike. The model also assumes that H crowds only H, that bare metal atoms crowd only each other, that a co-reactant's own O, N, halogen, Si, B, Al or Zn species crowd only each other (but for O beside a halide or oxide precursor), and that all the rest crowd each other. In DFT's layers those groups do crowd each other. The assumption stands in for a real layer's defects and for reactions on top of it, so the groups' amounts can add up to more than a real face holds. One further run has a single group. Where a layer was calculated in two cells, and its lone fragment binds more strongly in the wider one than in the narrower, that gain is left out, as is any smaller repulsion."}, "checks_against_measurements": ["This model missed our pass mark against published processes (70% of each outcome right, and temperatures within 50 K, better than guessing their median and 75% in order). So did an earlier version, whose cases guided its changes. It ran at its own doses, on flat faces, and is fitted to no case, but wasn't built blind to any. Growth counted, self-limited or not, at any temperature that the paper tried, unless one foreign solid stayed favoured. The figures are rev-vdW-DF2's. Its new cases are too few for a pass. Of 6 processes that grew the metal, it grew it in 3, but all of those are just old cases with one more dose. In 6 that grew an oxide or a nitride, it grew no metal, but nothing else either. For 7 precursors, its temperatures of decomposition were a mean 219 K from the published ones (42% of the absolute temperature; +162 K with its sign), or 120 K (23%; +40 K) if their carbon can become graphite, against 85 K for guessing their median. Many of the published ones are only upper bounds, and one is disputed. On the old cases, which are no test of the changes, it grew the metal in 19 of the 24 that did (RPBE in 4, and rev-vdW-DF2 in 2 if every adsorbate crowds every other), and wrongly in 3 of the 11 that didn't. It was off by 78 K (16%; +58 K) in 18 lowest reported temperatures of growth, against 47 K for guessing, and by 267 K (50%; +255 K) in 8 of decomposition, or 126 K (24%; +37 K) with graphite, against 86 K. Temperatures outside 50 to 650 °C count as those ends, and without graphite 9 of the 15 precursors didn't decompose below 650 °C. Most of the processes that grew the metal burn the ligands of Ru, Rh or Ir, and none confirms the model's growth from a chloride, or of a silicide or an aluminide.", "The model also missed our pass mark on published processes for Co, Cu, Ni, Pt, W and four nitrides, with no silicide or aluminide among them. They were listed beforehand, but the model was then changed after runs on closely related cycles, and a few weren't calculated. In rev-vdW-DF2 it grew the metal in 13 of 15 that did (7 if every adsorbate crowds every other, and 4 in RPBE), though two of those were only a Cu precursor's own decomposition. The count stayed at 13 until more of nitrogen's steps were added, which made it 14, but that came after these results had been seen, so the gain is no test. It grew the metal in just 2 of 12 more that had been set aside as poorer tests. It grew a conducting nitride in 2 of 10 that did, and only from 450 °C. Of 28 that gave an oxide, another nitride or nothing, it wrongly grew the conductor in 11 (4 with that crowding), and nothing in 14. With O₂ or O₃ as the only co-reactant, all 12 processes of Co, Cu, Ni and W really gave oxides, but it gave the metal in 7. It was off by a mean 122 K (23% of the absolute temperature; +89 K with its sign) in 11 lowest reported temperatures of growth, most of all on the nitrides, against 79 K for guessing their median. In 11 temperatures of decomposition, many only bounds and none on Cu or Ni, it was off by 264 K (51%; +264 K), or 135 K (26%; +84 K) with graphite, against 66 K. Those figures count as 650 °C the 2 that didn't grow below that, and the 7 that didn't decompose (1 with graphite).", "Against the tabulated enthalpies of 26 whole reactions of 12 precursors (halides, carbonyls and RuO₄), for each molecule of precursor, the mean absolute error was 1.57 eV (47% of the mean size) in rev-vdW-DF2, 1.59 (47%) in r²SCAN+rVV10, 1.94 (57%) in optB88-vdW and 1.76 (52%) in RPBE. Every one was too far uphill in every method, so the methods' spread doesn't show this error. VASP repeated three of them in all but RPBE, and was a further 0.05 to 0.36 eV uphill (2% to 13% of the error). In rev-vdW-DF2, 93 differences between them of over 0.3 eV (5.1 on average) were 15% off, and 95% had the right sign. So rev-vdW-DF2 missed our pass mark (0.5 eV and 15%). For 3 that burn two precursors' ligands, the mean absolute error was 5.53 eV (8.9% of the mean size) in rev-vdW-DF2, 4.46 (7.1%) in r²SCAN+rVV10, 5.67 (9.1%) in optB88-vdW and 4.88 (7.8%) in RPBE. So rev-vdW-DF2 missed our pass mark (the same).", "Against 15 barriers of small molecules on Ru, Rh, Ir and NiAl, derived from measurements (three are those of functionals that match molecular beams, one of them RPBE), the mean absolute error was 0.41 eV (46% of the mean size) in rev-vdW-DF2, 0.50 (55%) in r²SCAN+rVV10, 0.35 (39%) in optB88-vdW and 0.16 (18%) in RPBE. On average rev-vdW-DF2 put the 7 from the gas 0.56 eV (77%) too low, the 5 splittings on the surface 0.29 eV (31%) too low and the 3 recombinations 0.28 eV (22%) too high. In rev-vdW-DF2, 29 differences between them of over 0.2 eV (0.87 on average) were 58% off, and 86% had the right sign. So rev-vdW-DF2 missed our pass mark (0.2 eV and 25%, with differences under 50% off and 85% right in sign). RPBE met it. Trends between faces are barely tested. No measured case had a halogen, a precursor or a large ligand, or was on Mo or a silicide.", "Against 9 binding energies of H, O and small molecules on Ru, Rh and Ir, derived from measurements, the mean absolute error was 0.33 eV (29% of the mean size) in rev-vdW-DF2, 0.49 (43%) in r²SCAN+rVV10, 0.33 (29%) in optB88-vdW and 0.29 (25%) in RPBE. In rev-vdW-DF2, all of them were too strong. RPBE's error is mostly that of NH₃ and two alkanes, which it binds too weakly or not at all. In rev-vdW-DF2, 7 differences between them of over 0.2 eV (0.61 on average) were 25% off, and 100% had the right sign. So rev-vdW-DF2 missed our pass mark (0.2 eV and 25%, with differences under 50% off and 85% right in sign). Trends between faces are barely tested. No measured case had a halogen, a precursor or a large ligand, or was on Mo or a compound."], "this_network": {"fragments": 80, "steps": {"with a saddle": 123, "with no saddle on their lowest proposed path": 2, "with an estimated top": 1, "left out for want of a value": 1}, "layers": 17, "left_out": ["CH3NH2* → CH3* + NH2*"]}, "how_steps_are_given": "Each functional's list is the reaction energy and the barrier (electronic, in eV), and log10 of the rate constant per second at 200, 300 and 400 °C. All are for the bare face, and count from reactants that lie apart, so crowding changes them. A rate is the constant times each reactant's coverage, and a landing's is for one site at its dose's pressure. The bonds and the prefactor are rev-vdW-DF2's, and the prefactor goes with the electronic barrier at 300 °C. The lists of fastest steps rank only scissions, chosen transfers and desorption, and not additions or most other reverse steps, which may be faster.", "cycle": {"simulation": "rev-vdW-DF2's at 400 °C", "outcome": "no growth of Co, with solid C favoured", "route": "A closed route for one unit of film, which doesn't run at any useful rate. It's pieced together from the commonest steps in any of that simulation's cycles, with a preference for taking up a co-reactant and for ordinary by-products.", "net": {"reaction": "Co(iPr-amd)2(g) + CH3OH(g) → Co(s) + 2 HiPr-amd(g) + HCHO(g)", "electronic energy, and free energy at 200, 300 and 400 °C with each gas at 1 bar, in eV": {"rev-vdW-DF2": [-0.71, -1.71, -1.9, -2.09], "r²SCAN+rVV10": [-0.04, -1.04, -1.23, -1.42], "optB88-vdW": [-0.51, -1.51, -1.7, -1.89], "RPBE": [-0.86, -1.86, -2.05, -2.24]}, "agreement": "The functionals agree on the sign at 300 °C, where they differ by up to 0.82 eV, or 48% of its mean size.", "by_other_methods": {"about": "Enthalpy at 298 K, partly from measurement. The gases and the solid's free atoms are in each method, in Gaussians, with rev-vdW-DF2's vibrations. The atoms condense by their elements' measured enthalpies of sublimation (CRC Handbook, 2000), and a compound forms from its elements in rev-vdW-DF2. It has no spin–orbit coupling, whose lowering of a heavy atom would put deposition further downhill. No rate or simulation uses it. Against the tabulated enthalpies of 12 reductions of gaseous halides and oxides by H₂, the mean absolute error was 0.46 eV (20% of the mean size) in ωB97M-V, 0.55 (23%) in ωB97M(2) and 0.35 (15%) in CCSD(T). So ωB97M-V missed our pass mark (0.5 eV and 15%). On the 26 reactions by which the slabs' methods were checked, the mean absolute error was 0.72 eV (21% of the mean size) in ωB97M-V, 0.85 (25%) in ωB97M(2) and 0.32 (9.4%) in CCSD(T). On the 3 that burn ligands, the mean absolute error was 1.68 eV (2.7% of the mean size) in ωB97M-V, 1.68 (2.7%) in ωB97M(2) and 0.32 (2.1%) in CCSD(T) (on the 1 that gave a value). No scored case had Rh or Ir. The double hybrid ωB97M(2) can break down on Ni and Co complexes: it gives 4.0 eV for Ni(CO)4 → Ni + 4 CO, over twice CCSD(T)'s 1.9. No scored case had Co.", "enthalpy_at_25_°C_eV": {"ωB97M-V": -0.25, "ωB97M(2)": 0.03}}}, "doses": [{"dose": "Co(iPr-amd)2", "sum": "Co(iPr-amd)2(g) + 2 CHC* → Co(s) + 2 HiPr-amd(g) + 4 C*", "steps": [{"step": "Co(iPr-amd)2(g) → Co(iPr-amd)2*", "rev-vdW-DF2": [-3.02, 0.0, 3.6, 3.6, 3.6], "r²SCAN+rVV10": [-3.11, 0.0, 3.6, 3.6, 3.6], "optB88-vdW": [-3.23, 0.0, 3.6, 3.6, 3.6], "RPBE": [1.28, 1.28, -18.5, -16.0, -14.3]}, {"step": "CHC* → C2* + H*", "times": "2", "rev-vdW-DF2": [0.48, 1.22, 1.7, 3.8, 5.3], "r²SCAN+rVV10": [0.34, 1.28, 1.1, 3.3, 4.9], "optB88-vdW": [0.49, 1.25, 1.4, 3.5, 5.1], "RPBE": [0.53, 1.31, 0.8, 3.1, 4.7], "bonds_at_the_saddle": "C–H 1.69 Å", "log10_prefactor": 14.6}, {"step": "Co(iPr-amd)2* + H* → Co(iPr-amd)* + HiPr-amd*", "note": "Its top is the highest of several saddles.", "rev-vdW-DF2": [-0.19, 0.98, 4.2, 6.0, 7.2], "r²SCAN+rVV10": [0.05, 1.07, 3.2, 5.2, 6.5], "optB88-vdW": [-0.04, 0.98, 4.2, 6.0, 7.2], "RPBE": [-0.2, 0.74, 6.7, 8.0, 9.0], "bonds_at_the_saddle": "Co–N 3.71 Å, N–H 1.45 Å", "log10_prefactor": 14.6}, {"step": "Co(iPr-amd)* → Co* + iPr-amd*", "rev-vdW-DF2": [0.1, 0.55, 6.9, 7.9, 8.6], "r²SCAN+rVV10": [0.1, 0.55, 6.8, 7.8, 8.5], "optB88-vdW": [0.12, 0.57, 6.7, 7.7, 8.4], "RPBE": [0.16, 0.85, 3.7, 5.3, 6.4], "bonds_at_the_saddle": "Co–N 2.61 Å", "log10_prefactor": 12.7}, {"step": "iPr-amd* + H* → HiPr-amd*", "rev-vdW-DF2": [0.37, 1.13, 1.5, 3.5, 4.9], "r²SCAN+rVV10": [0.67, 1.19, 0.8, 3.0, 4.5], "optB88-vdW": [0.38, 1.16, 1.1, 3.2, 4.6], "RPBE": [0.56, 1.21, 0.5, 2.7, 4.3], "bonds_at_the_saddle": "N–H 1.38 Å", "log10_prefactor": 13.4}, {"step": "HiPr-amd* → HiPr-amd(g)", "times": "2", "rev-vdW-DF2": [1.5, 1.5, 5.0, 7.7, 9.6], "r²SCAN+rVV10": [1.58, 1.58, 4.1, 7.0, 9.0], "optB88-vdW": [1.56, 1.56, 4.3, 7.1, 9.1], "RPBE": [-1.0, 0.0, 13.0, 13.1, 13.1], "log10_prefactor": 20.8}, {"step": "C2* → 2 C*", "times": "2", "rev-vdW-DF2": [0.29, 1.45, -2.0, 0.7, 2.5], "r²SCAN+rVV10": [1.29, 2.15, -9.4, -5.5, -2.7], "optB88-vdW": [0.31, 1.49, -2.4, 0.3, 2.2], "RPBE": [0.58, 1.64, -4.0, -1.0, 1.1], "bonds_at_the_saddle": "C–C 1.90 Å", "log10_prefactor": 13.4}, {"step": "Co* → Co(s)", "reaction_energy_eV": {"rev-vdW-DF2": -1.03, "r²SCAN+rVV10": -0.95, "optB88-vdW": -0.98, "RPBE": -0.94}}]}, {"dose": "CH3OH", "sum": "CH3OH(g) + 4 C* → HCHO(g) + 2 CHC*", "steps": [{"step": "CH3OH(g) → CH3OH*", "rev-vdW-DF2": [-0.57, 0.0, 5.2, 5.1, 5.1], "r²SCAN+rVV10": [-0.7, 0.0, 5.2, 5.1, 5.1], "optB88-vdW": [-0.61, 0.0, 5.2, 5.1, 5.1], "RPBE": [0.0, 0.0, 1.6, 1.8, 2.0]}, {"step": "CH3OH* → CH3O* + H*", "rev-vdW-DF2": [-0.81, 0.79, 6.4, 7.6, 8.4], "r²SCAN+rVV10": [-1.05, 0.79, 6.4, 7.6, 8.4], "optB88-vdW": [-0.78, 0.85, 5.9, 7.1, 8.0], "RPBE": [-0.53, 0.97, 4.6, 6.1, 7.1], "bonds_at_the_saddle": "O–H 1.30 Å", "log10_prefactor": 14.6}, {"step": "CH3O* → HCHO* + H*", "rev-vdW-DF2": [0.34, 0.9, 4.8, 6.2, 7.2], "r²SCAN+rVV10": [0.46, 0.94, 4.4, 5.9, 6.9], "optB88-vdW": [0.48, 1.0, 3.7, 5.3, 6.5], "RPBE": [0.56, 1.06, 3.1, 4.8, 6.0], "bonds_at_the_saddle": "C–H 1.54 Å", "log10_prefactor": 14.1}, {"step": "HCHO* → HCHO(g)", "rev-vdW-DF2": [1.11, 1.11, 5.7, 7.7, 9.0], "r²SCAN+rVV10": [1.34, 1.34, 3.2, 5.6, 7.3], "optB88-vdW": [1.03, 1.03, 6.6, 8.4, 9.6], "RPBE": [0.25, 0.25, 13.0, 13.1, 13.1], "log10_prefactor": 17.4}, {"step": "C* + H* → CH*", "times": "2", "rev-vdW-DF2": [-0.28, 0.75, 5.6, 7.0, 8.0], "r²SCAN+rVV10": [-0.4, 0.82, 4.9, 6.4, 7.5], "optB88-vdW": [-0.33, 0.76, 5.5, 7.0, 8.0], "RPBE": [-0.44, 0.75, 5.6, 7.0, 8.0], "bonds_at_the_saddle": "C–H 1.66 Å", "log10_prefactor": 13.7}, {"step": "CH* + C* → CHC*", "times": "2", "rev-vdW-DF2": [-0.49, 0.87, 3.9, 5.5, 6.7], "r²SCAN+rVV10": [-1.23, 0.61, 6.6, 7.8, 8.6], "optB88-vdW": [-0.47, 0.9, 3.6, 5.3, 6.5], "RPBE": [-0.66, 0.82, 4.4, 6.0, 7.0], "bonds_at_the_saddle": "C–C 1.91 Å", "log10_prefactor": 13.1}]}]}, "competing_reactions": {"fastest_steps_of_each_reactant_and_ligand": {"Co(iPr-amd)2*": [{"step": "Co(iPr-amd)2* → Co(iPr-amd)* + iPr-amd*", "note": "Its top is the highest of several saddles.", "rev-vdW-DF2": [-0.56, 0.71, 5.1, 6.4, 7.3], "r²SCAN+rVV10": [-0.61, 0.5, 7.5, 8.3, 8.9], "optB88-vdW": [-0.42, 0.79, 4.3, 5.7, 6.7], "RPBE": [-0.76, 1.03, 1.7, 3.6, 4.9], "bonds_at_the_saddle": "Co–N 2.87 Å", "log10_prefactor": 12.7}, {"step": "Co(iPr-amd)2* + H* → Co(iPr-amd)* + HiPr-amd*", "values": "as above"}, {"step": "Co(iPr-amd)2* → Co(CH3CH(CH2)NC(CH3)NCH(CH3)CH3)(iPr-amd)* + H*", "rev-vdW-DF2": [-0.93, 0.87, 2.9, 4.3, 5.2], "r²SCAN+rVV10": [-0.93, 1.16, -0.2, 1.7, 3.1], "optB88-vdW": [-0.76, 1.03, 1.1, 2.8, 4.0], "RPBE": [-0.38, 1.54, -4.3, -1.6, 0.2], "bonds_at_the_saddle": "C–H 1.52 Å", "log10_prefactor": 11.9}, {"step": "Co(iPr-amd)2* → Co(iPr-amd)2(g)", "rev-vdW-DF2": [3.02, 3.02, -10.8, -5.1, -1.2], "r²SCAN+rVV10": [3.11, 3.11, -11.7, -5.9, -1.8], "optB88-vdW": [3.23, 3.23, -12.9, -6.9, -2.7], "RPBE": [-1.28, 0.0, 13.0, 13.1, 13.1], "log10_prefactor": 21.4}], "CH3OH*": [{"step": "CH3OH* → CH3OH(g)", "rev-vdW-DF2": [0.57, 0.57, 10.5, 11.3, 11.9], "r²SCAN+rVV10": [0.7, 0.7, 9.1, 10.2, 10.9], "optB88-vdW": [0.61, 0.61, 10.0, 11.0, 11.6], "RPBE": [0.0, 0.0, 13.0, 13.1, 13.1], "log10_prefactor": 16.4}, {"step": "iPr-amd* + CH3OH* → HiPr-amd* + CH3O*", "rev-vdW-DF2": [-0.44, 9.0, 9.5, 9.8], "r²SCAN+rVV10": [-0.38, 0.44, 8.5, 9.1, 9.4], "optB88-vdW": [-0.4, 0.42, 8.7, 9.2, 9.6], "RPBE": [0.03, 0.82, 4.4, 5.7, 6.6], "bonds_at_the_saddle": "O–H 1.18 Å, N–H 1.31 Å", "log10_prefactor": 12.9}, {"step": "CH3OH* → CH3O* + H*", "values": "as above"}], "iPr-amd*": [{"step": "iPr-amd* + CH3OH* → HiPr-amd* + CH3O*", "values": "as above"}, {"step": "iPr-amd* → CH3CH(CH2)NC(CH3)NCH(CH3)CH3* + H*", "rev-vdW-DF2": [-0.18, 0.77, 5.5, 6.6, 7.4], "r²SCAN+rVV10": [-0.29, 0.87, 4.4, 5.7, 6.7], "optB88-vdW": [0.01, 0.94, 3.7, 5.1, 6.2], "RPBE": [0.35, 1.31, -0.3, 1.9, 3.4], "bonds_at_the_saddle": "C–H 1.58 Å", "log10_prefactor": 13.4}]}, "the_precursor_alone": {"about": "One dose and purge of the precursor on the clean face at 400 °C, in rev-vdW-DF2's simulation.", "gases_given_off_less_taken_up_per_nm2": {"H2(g)": 14, "HCN(g)": 3.7, "Co(iPr-amd)2(g)": -0.97, "CH3CN(g)": 0.11, "HiPr-amd(g)": 0.014}, "left_on_each_nm2": {"C*": 11, "C2*": 0.18, "CN*": 0.071}, "one_of_its_routes": "Co(iPr-amd)2(g) → Co(s) + 4 HCN(g) + 15 H2(g) + 12 C*", "steps": [{"step": "Co(iPr-amd)2(g) → Co(iPr-amd)2*", "values": "as above"}, {"step": "Co(iPr-amd)2* → Co(iPr-amd)* + iPr-amd*", "values": "as above"}, {"step": "Co(iPr-amd)* → Co* + iPr-amd*", "values": "as above"}, {"step": "iPr-amd* → CH3CH(CH2)NC(CH3)NCH(CH3)CH3* + H*", "times": "2", "values": "as above"}, {"step": "CH3CH(CH2)NC(CH3)NCH(CH3)CH3* → CH3CH(CH)NC(CH3)NCH(CH3)CH3* + H*", "times": "2", "rev-vdW-DF2": [-0.08, 0.54, 8.9, 9.7, 10.3], "r²SCAN+rVV10": [0.06, 0.83, 5.8, 7.2, 8.1], "optB88-vdW": [-0.08, 0.58, 8.4, 9.3, 10.0], "RPBE": [-0.18, 0.65, 7.7, 8.7, 9.5], "bonds_at_the_saddle": "C–H 1.70 Å", "log10_prefactor": 14.5}, {"step": "CH3CH(CH)NC(CH3)NCH(CH3)CH3* → CH3CH(CH)NC(CH3)NCH(CH2)CH3* + H*", "times": "2", "rev-vdW-DF2": [-0.06, 0.74, 6.5, 7.6, 8.4], "r²SCAN+rVV10": [-0.07, 0.92, 4.6, 6.0, 7.0], "optB88-vdW": [0.13, 0.82, 5.6, 6.9, 7.8], "RPBE": [0.95, 4.2, 5.7, 6.8], "bonds_at_the_saddle": "C–H 1.57 Å", "log10_prefactor": 14.1}, {"step": "CH3CH(CH)NC(CH3)NCH(CH2)CH3* → CH3CH(CH)NC(CH3)NCH(CH)CH3* + H*", "times": "2", "rev-vdW-DF2": [-0.2, 0.56, 8.6, 9.4, 10.0], "r²SCAN+rVV10": [-0.4, 0.76, 6.4, 7.6, 8.5], "optB88-vdW": [-0.17, 0.52, 8.9, 9.7, 10.3], "RPBE": [-0.14, 0.48, 9.4, 10.1, 10.6], "bonds_at_the_saddle": "C–H 1.68 Å", "log10_prefactor": 14.3}, {"step": "CH3CH(CH)NC(CH3)NCH(CH)CH3* → CH3CH(C)NC(CH3)NCH(CH)CH3* + H*", "times": "2", "rev-vdW-DF2": [-0.09, 0.48, 9.0, 9.8, 10.3], "r²SCAN+rVV10": [0.47, 0.93, 4.2, 5.8, 6.9], "optB88-vdW": [-0.09, 0.5, 8.8, 9.6, 10.2], "RPBE": [-0.13, 0.51, 8.7, 9.5, 10.1], "bonds_at_the_saddle": "C–H 1.59 Å", "log10_prefactor": 14.0}, {"step": "CH3CH(C)NC(CH3)NCH(CH)CH3* → CH3CH(CH)NC(CH3)N* + CH3CHC*", "times": "2", "rev-vdW-DF2": [-0.54, 0.58, 7.8, 8.8, 9.5], "r²SCAN+rVV10": [-0.9, 0.26, 11.3, 11.6, 11.9], "optB88-vdW": [-0.5, 0.62, 7.4, 8.4, 9.2], "RPBE": [-0.53, 0.82, 5.2, 6.7, 7.7], "bonds_at_the_saddle": "C–N 2.01 Å", "log10_prefactor": 13.9}, {"step": "CH3CH(CH)NC(CH3)N* → CH3CH(C)NC(CH3)N* + H*", "times": "2", "rev-vdW-DF2": [-0.21, 0.53, 8.7, 9.5, 10.1], "r²SCAN+rVV10": [0.38, 0.8, 5.9, 7.2, 8.1], "optB88-vdW": [-0.24, 0.57, 8.3, 9.2, 9.8], "RPBE": [-0.41, 0.62, 7.7, 8.7, 9.4], "bonds_at_the_saddle": "C–H 1.69 Å", "log10_prefactor": 14.2}, {"step": "CH3CH(C)NC(CH3)N* → CH3C(N)N* + CH3CHC*", "times": "2", "rev-vdW-DF2": [-0.18, 0.75, 6.0, 7.3, 8.2], "r²SCAN+rVV10": [-0.38, 0.47, 8.9, 9.7, 10.2], "optB88-vdW": [-0.1, 0.81, 5.3, 6.7, 7.7], "RPBE": [0.06, 1.08, 2.4, 4.3, 5.7], "bonds_at_the_saddle": "C–N 2.04 Å", "log10_prefactor": 13.8}, {"step": "CH3C(N)N* → CH3CN* + N*", "times": "2", "rev-vdW-DF2": [-0.34, 0.81, 5.2, 6.7, 7.7], "r²SCAN+rVV10": [-0.01, 1.06, 2.5, 4.4, 5.8], "optB88-vdW": [-0.33, 0.78, 5.4, 6.8, 7.8], "RPBE": [-0.22, 0.84, 4.9, 6.4, 7.5], "bonds_at_the_saddle": "C–N 1.96 Å", "log10_prefactor": 13.7}, {"step": "CH3CHC* → CH2CHC* + H*", "times": "4", "rev-vdW-DF2": [-0.06, 0.84, 5.1, 6.4, 7.4], "r²SCAN+rVV10": [-0.16, 0.99, 3.6, 5.1, 6.3], "optB88-vdW": [0.1, 0.95, 4.1, 5.5, 6.6], "RPBE": [0.33, 1.13, 2.0, 3.9, 5.2], "bonds_at_the_saddle": "C–H 1.57 Å", "log10_prefactor": 13.9}, {"step": "CH2CHC* → CHCHC* + H*", "times": "4", "rev-vdW-DF2": [-0.05, 0.45, 9.6, 10.2, 10.7], "r²SCAN+rVV10": [0.1, 0.67, 7.3, 8.3, 9.1], "optB88-vdW": [-0.01, 0.5, 9.0, 9.8, 10.3], "RPBE": [0.05, 0.56, 8.4, 9.3, 9.9], "bonds_at_the_saddle": "C–H 1.66 Å", "log10_prefactor": 14.2}, {"step": "CH3CN* → CH2CN* + H*", "times": "2", "rev-vdW-DF2": [0.87, 5.1, 6.4, 7.4], "r²SCAN+rVV10": [0.44, 1.07, 2.9, 4.7, 5.9], "optB88-vdW": [0.45, 0.96, 4.0, 5.6, 6.7], "RPBE": [0.56, 1.07, 2.9, 4.6, 5.9], "bonds_at_the_saddle": "C–H 1.60 Å", "log10_prefactor": 14.0}, {"step": "CH2CN* → CHCN* + H*", "times": "2", "rev-vdW-DF2": [0.15, 0.84, 5.3, 6.6, 7.6], "r²SCAN+rVV10": [0.02, 0.94, 4.2, 5.8, 6.8], "optB88-vdW": [0.22, 0.9, 4.6, 6.1, 7.1], "RPBE": [0.3, 0.96, 4.0, 5.6, 6.7], "bonds_at_the_saddle": "C–H 1.59 Å", "log10_prefactor": 14.0}, {"step": "CHCHC* → CHC* + CH*", "times": "4", "rev-vdW-DF2": [-0.07, 0.83, 4.9, 6.4, 7.4], "r²SCAN+rVV10": [-0.01, 0.93, 3.8, 5.5, 6.6], "optB88-vdW": [-0.05, 0.88, 4.4, 5.9, 7.1], "RPBE": [-0.01, 0.91, 4.1, 5.7, 6.8], "bonds_at_the_saddle": "C–C 2.00 Å", "log10_prefactor": 13.7}, {"step": "CHCN* → CN* + CH*", "times": "2", "rev-vdW-DF2": [-0.37, 0.61, 6.1, 7.2, 8.0], "r²SCAN+rVV10": [-0.04, 0.8, 4.1, 5.6, 6.6], "optB88-vdW": [-0.41, 0.58, 6.4, 7.5, 8.2], "RPBE": [-0.31, 0.67, 5.5, 6.7, 7.6], "bonds_at_the_saddle": "C–C 2.24 Å", "log10_prefactor": 12.6}, {"step": "CHC* → CH* + C*", "times": "4", "rev-vdW-DF2": [0.49, 1.36, -1.0, 1.4, 3.2], "r²SCAN+rVV10": [1.23, 1.84, -6.2, -2.9, -0.5], "optB88-vdW": [0.47, 1.36, -1.1, 1.3, 3.1], "RPBE": [0.66, 1.48, -2.4, 0.3, 2.2], "bonds_at_the_saddle": "C–C 1.91 Å", "log10_prefactor": 13.3}, {"step": "CH* → C* + H*", "times": "8", "rev-vdW-DF2": [0.28, 1.03, 3.3, 5.1, 6.3], "r²SCAN+rVV10": [0.4, 1.22, 1.3, 3.4, 4.9], "optB88-vdW": [0.33, 1.09, 2.7, 4.5, 5.9], "RPBE": [0.44, 1.2, 1.6, 3.6, 5.1], "bonds_at_the_saddle": "C–H 1.66 Å", "log10_prefactor": 14.2}, {"step": "CN* + H* → HCN*", "times": "2", "rev-vdW-DF2": [-0.03, 0.89, 4.2, 5.9, 7.0], "r²SCAN+rVV10": [0.04, 1.07, 2.4, 4.3, 5.7], "optB88-vdW": [-0.03, 0.91, 4.0, 5.7, 6.9], "RPBE": [-0.04, 0.91, 4.0, 5.7, 6.9], "bonds_at_the_saddle": "C–H 1.60 Å", "log10_prefactor": 13.7}, {"step": "CH* + N* → HCN*", "times": "2", "rev-vdW-DF2": [0.03, 1.24, -0.1, 2.2, 3.9], "r²SCAN+rVV10": [-0.79, 0.91, 3.4, 5.1, 6.3], "optB88-vdW": [0.06, 1.26, -0.3, 2.0, 3.7], "RPBE": [-0.16, 1.16, 0.8, 3.0, 4.5], "bonds_at_the_saddle": "C–N 1.89 Å", "log10_prefactor": 13.1}, {"step": "HCN* → HCN(g)", "times": "4", "rev-vdW-DF2": [1.91, 1.91, -3.1, 0.4, 2.8], "r²SCAN+rVV10": [2.08, 2.08, -4.9, -1.1, 1.5], "optB88-vdW": [1.76, 1.76, -1.4, 1.7, 3.9], "RPBE": [1.01, 1.01, 6.5, 8.3, 9.5], "log10_prefactor": 17.2}, {"step": "2 H* → H2*, with no saddle by assumption", "times": "15", "note": "Many starts of H2* fell apart as they relaxed on the learned potential PET-MAD, so the simulation lets it split and rejoin with no saddle, beside any path that has one. DFT didn't test that.", "reaction_energy_eV": {"rev-vdW-DF2": 0.81, "r²SCAN+rVV10": 0.94, "optB88-vdW": 0.78, "RPBE": 0.78}}, {"step": "H2* → H2(g)", "times": "15", "rev-vdW-DF2": [0.29, 0.29, 11.6, 12.0, 12.3], "r²SCAN+rVV10": [0.34, 0.34, 11.0, 11.6, 11.9], "optB88-vdW": [0.22, 0.22, 12.4, 12.7, 12.9], "RPBE": [0.02, 0.02, 13.0, 13.1, 13.1], "log10_prefactor": 14.6}, {"step": "Co* → Co(s)", "values": "as above"}]}, "by_thermodynamics": {"about": "Each reactant's most favourable overall reaction by itself or with the film, whatever its rate, among the calculated solids and this network's gases, by rev-vdW-DF2's free energy at 300 °C.", "Co(iPr-amd)2": {"reaction": "Co(iPr-amd)2(g) → Co(s) + 15/2 C(s) + 2 N2(g) + 17/2 CH4(g)", "electronic energy, and free energy at 200, 300 and 400 °C with each gas at 1 bar, in eV": {"rev-vdW-DF2": [-4.5, -11.55, -12.83, -14.09], "r²SCAN+rVV10": [-3.9, -10.94, -12.23, -13.49], "optB88-vdW": [-4.57, -11.61, -12.9, -14.16], "RPBE": [-5.61, -12.66, -13.94, -15.2]}, "agreement": "The functionals agree on the sign at 300 °C, where they differ by up to 1.71 eV, or 13% of its mean size."}, "CH3OH": {"reaction": "CH3OH(g) → 1/4 CO2(g) + 3/4 CH4(g) + 1/2 H2O(g)", "electronic energy, and free energy at 200, 300 and 400 °C with each gas at 1 bar, in eV": {"rev-vdW-DF2": [-0.68, -0.99, -1.04, -1.09], "r²SCAN+rVV10": [-0.7, -1.01, -1.06, -1.11], "optB88-vdW": [-0.68, -0.99, -1.04, -1.1], "RPBE": [-0.78, -1.09, -1.15, -1.2]}, "agreement": "The functionals agree on the sign at 300 °C, where they differ by up to 0.11 eV, or 10% of its mean size."}}, "decomposition_in_the_gas": {"method": "Single points in Gaussian bases in our DFT code, on PBE0-D3(BJ) structures, for the single steps that a search with the learned potential OrbMol-v2 found likeliest. Saddles have transition-state theory's rates, and bonds that break without one a ceiling, from rejoining at every collision. The rates are for 10 Pa of the vapour in 100 Pa of N2, and are forward ones alone, so less is lost where the products rejoin. Surfaces, chains and routes of several steps aren't counted, and can be far faster. Against 5 measured rates of silanes' and aluminium alkyls' eliminations at high pressure, the rates were off by a mean factor of 18.1 in ωB97M-V, 19.8 in PBE0-D3(BJ) and 86.0 in r²SCAN-D4. As free-energy barriers, in ωB97M-V, 8 differences between them of over 0.2 eV (0.68 on average) were 29% off, and 100% had the right sign. So ωB97M-V missed our pass mark (tenfold, with differences under 50% off and 85% right in sign). No transition metal's rate was checked, nor the slowing at low pressure. These rates aren't in the simulation.", "Co(iPr-amd)2": {"fastest_at_400_°C": "Co(iPr-amd)2 → CoH(iPr-amd) + CH3CH(CH3)NC(CH3)NC(CH3)CH3", "log10 of the calculated channels' forward rate per second at 200, 300 and 400 °C": {"ωB97M-V": [-5.5, -2.3, 0.0], "PBE0-D3(BJ)": [-6.2, -1.9, 0.3], "r²SCAN-D4": [-5.7, -0.9, 1.3], "ωB97M(2)": [-6.5, -2.5, -0.1]}}, "CH3OH": {"fastest_at_400_°C": "CH3OH → CH3 + OH", "log10 of a ceiling on the calculated channels' forward rate per second at 200, 300 and 400 °C": {"ωB97M-V": [-27.2, -20.1, -15.0], "PBE0-D3(BJ)": [-26.3, -19.3, -14.4], "r²SCAN-D4": [-24.5, -17.9, -13.2], "ωB97M(2)": [-27.5, -20.3, -15.2], "CCSD(T)": [-26.8, -19.7, -14.8]}}}}, "simulated_growth": {"about": "Simulated every 25 °C. Growth is the metal's atoms a nm² in the last cycle, and counts from 0.15. It's unlimited, as in chemical vapour deposition, if it's over 30 or if a dose of the precursor by itself still deposits over a quarter as much after 200 to 1,900 s of it, on the shared steps, which lack any traps or routes that this cycle's add. That deposit may then still be changing, by tenfold or more. What one reactant deposits otherwise is named at about that share, and etching is a net loss of the metal. Such rates assume an endless supply of gas. Self-limited growth needn't be saturated, since the cycle may clear the residues that stop a reactant by itself. A window is where growth is self-limited, the metal's share of the deposit is within 9 at.% of the film's, the precursor doesn't go on depositing with its residues, and no foreign solid is named. One is named only if it's favoured at the end of every dose (in unlimited growth, of the precursor's), among the elements and the incomplete set of compounds, nearly all binary, that were calculated. The face also has to hold over one atom a nm² of each of its foreign elements, even if only in whole ligands, so a solid may be favoured within a window too. Of several, the one that gains most for each of its atoms is named, though another may be more stable. All four functionals put every checked deposition from a halide, a carbonyl or RuO4 too far uphill, by about half of its enthalpy's mean size, so a lack of growth, or etching, may be false even where they agree.", "doubt": "With no Hubbard U, rev-vdW-DF2 forms CoO from its elements with a static energy of -1.58 eV, 32% less in size than r²SCAN+rVV10's -2.33, so it may miss an oxide. As the precursor lands, a ligand already lets go of much of its hold on the metal, so its binding includes that, and its first barriers aren't those of the whole molecule. Whether a search finds such a form is partly chance, and can make similar precursors' binding differ by over 2 eV. The precursor's carbon has no sink in the model's main runs, so any that stays shuts the face, and limits the growth by assumption. A lack of deposition by the precursor alone, or a window's upper end, is therefore no sign that it's stable. In the other limit, if its carbon can also become graphite with no barrier, which may be too easy, the precursor alone first goes on depositing at 375 °C in rev-vdW-DF2. Only bare C atoms and chains become graphite, so any other fragments can jam the face, and delay that by over 100 K. Each functional takes free Co(iPr-amd)2 at its own lowest spin, with 1 unpaired electron in rev-vdW-DF2, but 3 in r²SCAN+rVV10 and 3 in RPBE. On the face they all began from rev-vdW-DF2's spin, so one that favours another may bind it too weakly, by up to several tenths of an eV. Near or below the simulated amounts of C*, DFT's layers rebuild the face or react, so their saturation is unsure, and a real face may go on reacting.", "rev-vdW-DF2": {"outcomes": {"50 to 650 °C": "no growth of Co, with solid C favoured"}, "°C": [100, 150, 200, 250, 300, 350, 400], "Co in a cycle": [0, 0, 0, 0, 0, 0, 0], "Co from the precursor alone, with no sink for its carbon": [0, 0, 0, 0, 0, 0, 0], "Co from the precursor alone, if its residues can form solids, and its carbon graphite, with no barrier": [0.0096, 0, 0, 0, 0.016, 0.1, 0.6], "C left in broken ligands by its first dose": [10, 9.6, 8.4, 8.7, 10, 12], "at_400_°C_where_the_cycles_give_no_growth": {"left_on_each_nm2": {"C*": 12, "C2*": 0.11}, "most_limiting_step": "The face is still slowly filling with C, of which the doses remove less than they bring."}}, "r²SCAN+rVV10": {"outcomes": {"50 to 650 °C": "no growth of Co, with solid C favoured"}, "°C": [100, 150, 200, 250, 300, 350, 400], "Co in a cycle": [0, 0, 0, 0, 0, 0, 0], "Co from the precursor alone, with no sink for its carbon": [0, 0, 0, 0, 0, 0, 0], "Co from the precursor alone, if its residues can form solids, and its carbon graphite, with no barrier": [0, 0.03, 0.31, 2.1, 6.9, 28, 120], "C left in broken ligands by its first dose": [10, 8.7, 6.2, 7.0, 8.8, 9.4, 9.5], "at_400_°C_where_the_cycles_give_no_growth": {"left_on_each_nm2": {"C2*": 4.5, "C*": 0.47}, "most_limiting_step": "C2H2* → C2H2(g), in the dose and purge of CH3OH. Its barrier on the bare face is 3.12 eV. Made ten times faster both ways, it raises the growth a few cycles later from 9.2e-05 to 0.00049, the most of 40 tried that pile up no residue. Over the last 20 of 200 more cycles the mean growth is 0.00057 with that haste, and 9.2e-05 without."}}, "optB88-vdW": {"outcomes": {"50 to 650 °C": "no growth of Co, with solid C favoured"}, "°C": [100, 150, 200, 250, 300, 350, 400], "Co in a cycle": [0, 0, 0, 0, 0, 0, 0], "Co from the precursor alone, with no sink for its carbon": [0, 0, 0, 0, 0, 0, 0], "Co from the precursor alone, if its residues can form solids, and its carbon graphite, with no barrier": [0.018, 0.026, 0.0083, 0, 0.018, 0.12, 0.72], "C left in broken ligands by its first dose": [10, 9.6, 9.4, 9.1, 8.8, 10, 12], "at_400_°C_where_the_cycles_give_no_growth": {"left_on_each_nm2": {"C*": 12, "C2*": 0.27}, "most_limiting_step": "The face is still slowly filling with C, of which the doses remove less than they bring."}}, "RPBE": {"outcomes": {"50 to 650 °C": "no growth of Co"}, "°C": [100, 150, 200, 250, 300, 350, 400], "Co in a cycle": [0, 0, 0, 0, 0, 0, 0], "Co from the precursor alone, with no sink for its carbon": [0, 0, 0, 0, 0, 0, 0], "Co from the precursor alone, if its residues can form solids, and its carbon graphite, with no barrier": [0, 0, 0, 0, 0, 0, 0], "C left in broken ligands by its first dose": [0, 0, 0, 0, 0, 0, 0], "at_400_°C_where_the_cycles_give_no_growth": {"left_on_each_nm2": {}}}, "rev-vdW-DF2, if every adsorbate crowds every other": {"50 to 650 °C": "no growth of Co, with solid C favoured"}}, "one_simulated_cycle": {"about": "Cycle 100 of rev-vdW-DF2's simulation at 400 °C, on each nm². Only the largest amounts are given.", "doses": [{"dose": "Co(iPr-amd)2", "gases_given_off_less_taken_up": {"H2(g)": 0.006}, "left_after_its_purge": {"C*": 12, "C2*": 0.11}}, {"dose": "CH3OH", "gases_given_off_less_taken_up": {"H2(g)": 1.4, "CH3OH(g)": -1.2, "HCHO(g)": 0.91, "CO(g)": 0.24}, "left_after_its_purge": {"C*": 12, "C2*": 0.11}}]}, "simulated_window_up_to_400_°C": {"rev-vdW-DF2": "none", "r²SCAN+rVV10": "none", "optB88-vdW": "none", "RPBE": "none", "agreement": "No functional has one.", "rev-vdW-DF2, if every adsorbate crowds every other": "none", "rev-vdW-DF2, if the steps whose tops weren't found have no barrier": "none"}}